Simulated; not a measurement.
{"formula": "CrO(SO4)", "space_group": "Pnma", "property": "orbital make-up of the electronic states", "method": {"name": "r²SCAN+U (U = 1 eV on Cr), with Löwdin's projections of the states", "program": "our DFT code", "known_error": "In our tests on eleven compounds of Cr to Ni, VASP's U, which acts on other orbitals than our DFT code's, gave the d states 1 to 9 points more of the valence edge, in one made the lowest empty state another band's, and moved the d states' centre up by up to 0.4 eV and the anion's p down by up to 0.6 in the five where those were compared, while another choice of orbitals often changes a share by 10 to 60% of itself."}, "notes": ["Our DFT code projects the states on free atoms' orbitals, made orthogonal by Löwdin's method, and our own script averages over energy, so counts and shares are approximate.", "A shell's centre is the mean energy of the middle 80% of its filled states, over all its element's atoms, and its marks are the means around their 10% and 90% points. Its count includes its share of the bonds, so a formally empty shell has one too.", "What a shell has below the lowest energy that is counted, as in the 2s bands of N, O and F, is left out, so its count can be short.", "Energies are from the Fermi level, and states are counted down to −12 eV. A shell may have gaps between its marks, so its centre is a mean and needn't be a level. Weight in a distant band can pull a mark far out, and the centre too.", "The U lowers the filled states of the shell that it acts on and raises the empty ones, so these figures depend on its size.", "Densities of states are of both spins, and are converged to about 5%, except beside narrow peaks and in dips. Those at the Fermi level are averaged over about 0.1 eV, so beside a steep edge they take in its tail.", "The rest of the states lies in shells that aren't named, such as most elements' outer s, or in no orbital, as between the atoms. Most metals' empty p shells aren't projected on, so their neighbours' counts and shares take in part of that weight.", "The remaining notes are on the crystal's structure and ground state.", "r²SCAN+U can choose the wrong magnetic order, or give one to a crystal that really has none."], "caution": "The crystal's structure or ground state is in some doubt; see the notes after the results.", "values": {"filled_shells": {"Cr 3d": {"electrons_per_atom": 4.0, "centre_eV": -3.91, "lower_mark_eV": -7.3, "upper_mark_eV": -1.2}, "S 3p": {"electrons_per_atom": 1.2, "centre_eV": -7.83, "lower_mark_eV": -8.8, "upper_mark_eV": -4.2}, "O 2p": {"electrons_per_atom": 4.8, "centre_eV": -4.33, "lower_mark_eV": -8.5, "upper_mark_eV": -1.7}}, "states_at_the_fermi_level_per_eV_per_atom": 0.074, "mean_states_per_eV_per_atom_in_ranges_from_the_fermi_level": {"−1.5 to 0 eV": 0.19, "−0.3 to 0 eV": 0.083, "0 to 0.3 eV": 0.1, "0 to 1.5 eV": 0.095}, "shares_at_the_fermi_level_percent": {"O 2p": 58, "Cr 3d": 38, "the rest": 4}, "states_at_the_fermi_level_per_eV_per_atom_of_its_element": {"Cr 3d": 0.2, "S 3p": 0.001, "O 2p": 0.06}}, "structure": {"cell": {"a": 6.927, "b": 6.264, "c": 7.217}, "sites": [["Cr", "4c", 0.126, 0.25, 0.2449], ["S", "4c", 0.3725, 0.25, 0.6292], ["O", "4c", 0.0528, 0.25, 0.9828], ["O", "4c", 0.1981, 0.25, 0.5127], ["O", "4c", 0.377, 0.25, 0.1925], ["O", "8d", 0.1267, 0.5647, 0.2542]], "relaxed_in": "r²SCAN+U (U = 1 eV on Cr)", "starting_structure": "a guess, made by putting other elements into another crystal's structure, and relaxing or resizing it with learned potentials"}, "ground_state": {"method": "r²SCAN+U", "program": "our DFT code", "energy_above_hull_meV_per_atom": 63, "magnetic_order": "antiferromagnetic", "kind_of_order_is_decided_in_this_method": false}, "notes_on_the_results": {"notes": ["Within 1.5 eV of the Fermi level the density of states, per eV and atom and averaged over about 0.1 eV, is highest (0.56) at the lower end of that range. Unaveraged, it is under 0.002, as in a gap or a very light band, from about +1.02 to +1.68 eV.", "The remaining notes are on the crystal's structure and ground state.", "The magnetic order is undecided, since the lowest states are too close to rank with confidence.", "The electrons with a U may settle in several states, and this is the lowest that a search found in this cell.", "The crystal comes out as a metal with its U, which suits insulators: a U favours moments, and an order of charges or orbitals that would open a gap can be missed."]}, "run_times": {"this_property": ["Our DFT code, r²SCAN+U single point with density of states (56 atoms, 75 k-points, 540-point k-mesh for the density of states, spin-polarised): 4.7 min on 16 vCPUs (AMD EPYC)."]}}